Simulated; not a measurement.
{"formula": "Ag2Au7Al2", "space_group": "Imm2", "property": "relaxed structure and formation energy", "method": {"name": "r²SCAN", "program": "dft", "known_error": "On alloys and other crystals with few anions or none in our tests, it missed measured formation enthalpies by 0.05 eV per atom and volumes by 1.5% on average. Its competing phases and elements may have used any of our builds. Put on one zero, their energies agreed within 0.13 meV per atom in nine of ten, but about one magnetic run in fifty ended in another state."}, "notes": ["A learned potential took the relaxation's first steps, and DFT finished it. No distortion of lower symmetry was looked for, except any that an order of spins or orbitals brings, so the crystal may be unstable against one.", "The values with spin–orbit coupling rest on a further run, with no atom moved. All the others leave it out.", "The hull is built from a list of measured and predicted phases of these elements, in the same method. Most of those were relaxed by a learned potential and then loosely by DFT, which in a few left the potential's cell as it was.", "In our tests the cohesive energies of 22 transition metals missed by 0.4 eV per atom on average, and a compound carries its elements' errors in proportion.", "The states at the Fermi level are averaged over about 0.1 eV.", "A label such as Ag1 counts that element's sites, in the structure's order.", "The formation energy is relative to fcc Ag, fcc Au and fcc Al.", "Our list of phases has no other structure of this formula, so none was compared."], "structure": {"cell": {"a": 4.103, "b": 13.122, "c": 7.08}, "sites": [["Ag", "2a", 0, 0, 0], ["Ag", "2b", 0, 0.5, 0.2038], ["Au", "2a", 0, 0, 0.396], ["Au", "4d", 0, 0.1577, 0.7014], ["Au", "4d", 0, 0.3458, 0.4864], ["Au", "4d", 0, 0.3506, 0.9098], ["Al", "4d", 0, 0.1978, 0.2009]], "relaxed_in": "r²SCAN", "before_relaxation": {"source": "a calculated one from the Alexandria database", "space_group": "Imm2", "cell": {"a": 4.146, "b": 13.214, "c": 7.163}, "sites": [["Ag", "2a", 0, 0, 0], ["Ag", "2b", 0, 0.5, 0.2022], ["Au", "2a", 0, 0, 0.394], ["Au", "4d", 0, 0.156, 0.7005], ["Au", "4d", 0, 0.344, 0.4847], ["Au", "4d", 0, 0.3486, 0.9104], ["Al", "4d", 0, 0.1951, 0.2]]}}, "values": {"formation_energy_eV_per_atom": -0.173, "energy_above_hull_meV_per_atom": 37, "cohesive_energy_eV_per_atom": 3.53, "band_gap_eV": 0.0, "states_at_fermi_level_per_eV_per_atom": 0.26, "unenhanced_sommerfeld_coefficient_mJ_per_K2_per_mol_of_atoms": 0.62, "density_g_per_cm3": 14.36, "volume_Å3_per_atom": 17.32, "magnetic_order": "none", "formation_energy_with_spin_orbit_eV_per_atom": -0.181, "band_gap_with_spin_orbit_eV": 0.0, "states_at_fermi_level_with_spin_orbit_per_eV_per_atom": 0.27, "dimensions_of_bonding": 3, "is_polar": true, "nearest_neighbours_Å": {"Au–Al": 2.61, "Ag–Au": 2.8}, "neighbours": {"Ag1": "7 Au (1 at 2.80, 4 at 2.88 and 2 at 2.96 Å), 2 Ag at 2.93 Å and 2 Al at 2.96 Å", "Ag2": "10 Au at 2.85 to 2.99 Å and 2 Ag at 2.93 Å [cuboctahedron]", "Au1": "3 Ag (1 at 2.80 and 2 at 2.99 Å), 6 Au (4 at 2.84 and 2 at 2.99 Å) and 2 Al at 2.94 Å", "Au2": "2 Al at 2.79 Å, 7 Au at 2.88 to 2.99 Å and 3 Ag (2 at 2.91 and 1 at 2.96 Å) [distorted cuboctahedron]", "Au3": "3 Al (2 at 2.62 and 1 at 2.80 Å), 3 Ag (1 at 2.85 and 2 at 2.88 Å) and 4 Au (2 at 2.88, 1 at 2.90 and 1 at 3.00 Å)", "Au4": "3 Al (2 at 2.61 and 1 at 2.88 Å), 6 Au at 2.84 to 3.00 Å and 1 Ag at 2.86 Å", "Al": "9 Au at 2.61 to 2.94 Å and 1 Ag at 2.96 Å"}, "lowest_mixture_of_other_formulas": [{"formula": "Au8Al3", "space_group": "R-3c", "share_of_atoms": 0.545, "formation_energy_eV_per_atom": -0.274, "structure_is_from": "the Materials Project"}, {"formula": "AgAu", "space_group": "P4/mmm", "share_of_atoms": 0.364, "formation_energy_eV_per_atom": -0.079, "structure_is_by_analogy": true}, {"formula": "Au7Al4", "space_group": "P2_1/m", "share_of_atoms": 0.091, "formation_energy_eV_per_atom": -0.349, "structure_is_from": "our own calculations"}], "energy_above_that_mixture_meV_per_atom": 37}, "notes_on_the_results": {"notes": ["No lower state came from starting with parallel spins."]}, "run_times": {"relaxation_and_ground_state": ["The learned potential PET-MAD, first guess at the structure, which DFT may not use (11 atoms): 13 s on 4 vCPUs (AMD EPYC).", "r²SCAN single point, 5 runs (11 atoms): from 16 s (192 k-points, light settings) to 48 s (480 k-points) on 4 vCPUs (AMD EPYC), summing to 2.4 min.", "r²SCAN relaxation, 2 runs (11 atoms): 21 s (480 k-points, 4 steps) and 23 s (243 k-points, 8 steps) on 16 vCPUs (AMD EPYC).", "r²SCAN single point with band energies (11 atoms, 240 k-points, bands at 193 k-points): 23 s on 16 vCPUs (AMD EPYC).", "r²SCAN single point with density of states (11 atoms, 135 k-points, 1,080-point k-mesh for the density of states): 16 s on 16 vCPUs (AMD EPYC).", "r²SCAN+SOC single point with density of states (11 atoms, 135 k-points, 1,080-point k-mesh for the density of states): 82 s on 16 vCPUs (AMD EPYC).", "Together these used 54 vCPU-minutes."]}}